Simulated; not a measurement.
{"formula": "In3Ga", "space_group": "Fm-3m", "property": "plasma frequency and Fermi velocity", "method": {"name": "r²SCAN", "program": "The DFT code and BoltzTraP2 26.3.1", "known_error": "In our tests on 28 metals, its plasma frequencies missed the measured ones by 13% in the median and were mostly too high, most of all in the magnets Fe and FeSn, at 1.7 and 2.6 times the measured."}, "notes": ["BoltzTraP2 interpolated the bands from 1140 irreducible k-points. The sums over the Fermi surface are at 300 K, without spin–orbit coupling. The plasma frequency is Drude's, unscreened. All electrons are taken to have one mean free path λ, which isn't calculated. Correlations that make electrons heavier are left out."], "values": {"plasma_frequency_eV": 9.65, "rms_fermi_velocity_1e5_m_per_s": 14.2, "resistivity_times_mean_free_path_1e-16_ohm_m2": 7.81}, "structure": {"cell": {"a": 7.326}, "sites": [["In", "4a", 0, 0, 0], ["In", "8c", 0.25, 0.25, 0.25], ["Ga", "4b", 0.5, 0.5, 0.5]], "relaxed_in": "r²SCAN", "starting_structure": "a calculated one from the Alexandria database"}, "ground_state": {"method": "r²SCAN", "program": "dft", "energy_above_hull_meV_per_atom": 103, "magnetic_order": "none"}, "notes_on_the_results": {"notes": ["On their own k-mesh, these sums have 0.44 states per eV and atom at the Fermi level.", "The remaining notes are on the crystal's structure and ground state.", "Another structure of this formula, one built by analogy with a form of TlIn₃, in space group P4/mmm, lies 28 meV per atom below the crystal."]}, "run_times": {"this_property": ["r²SCAN single point with band energies, 8 runs (4 atoms, 432 k-points): from 6 s (bands at 35 k-points) to 19 s (bands at 320 k-points) on 4 vCPUs (Intel Xeon), summing to 1.7 min.", "r²SCAN single point with band energies (4 atoms, 432 k-points, bands at 1,140 k-points): 14 s on 16 vCPUs (Intel Xeon).", "BoltzTraP2, band interpolation and Boltzmann transport, 5 runs (4 atoms, 6 bands): from 9 s (35 irreducible k-points) to 27 s (1,140 irreducible k-points) on 4 vCPUs (Intel Xeon), summing to 73 s.", "Together these used 15 vCPU-minutes."]}}